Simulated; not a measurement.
{"formula": "KPuF4", "space_group": "P4/mmm", "property": "magnetic ground state among collinear orders", "method": {"name": "r²SCAN", "program": "dft", "known_error": "On compounds of Ce, Yb and the actinides in our tests, it told rightly whether a magnet has a net moment or is an antiferromagnet in 29 of 41, and gave moments to 30 of 43 that have no magnetic order."}, "notes": ["The moments are spins alone, and a site's is that within a sphere whose radius is about 0.4 of its atom's shortest bond.", "The values with spin–orbit coupling rest on a further run, with no atom moved and the spins started along c. All the others leave it out. A small change in an actinide's spin doesn't show that the coupling matters little.", "A partly filled 5f shell has several states in r²SCAN, and a calculation can end in one that is up to 0.1 eV per atom above the lowest, with another gap and another ranking of the magnetic orders.", "The moments on plutonium are the spins alone, without the orbital moment, which opposes the spin and is usually as large or larger. The real moments on plutonium, and their order, may be quite different, or they may vanish. With five 5f electrons plutonium's real moment is about 1 μB at most, and with six it is zero, so a larger spin here doesn't mean a larger real moment.", "r²SCAN puts the filled 5f levels of plutonium too high and the empty ones too low, so the real gap may be much wider than r²SCAN's, as it was by 1.5 to 2 eV in our tests of three dioxides.", "The ground state's two gaps alone don't show whether spin–orbit coupling has inverted the bands.", "With spin–orbit coupling a gap in r²SCAN is usually too narrow, unless the bands are inverted, so it needn't be nearer the real one than the gap without."], "caution": "Some of these results are doubtful; see the notes after them.", "values": {"magnetic_order": "antiferromagnetic", "kind_of_order_is_decided_in_this_method": true, "net_moment_μB_per_formula_unit": 0.0, "site_moments_μB": {"Pu": [4.5, -4.5]}, "with_spin_orbit": {"sizes_of_spin_moments_μB": {"Pu": 4.33}}, "without_it_on_the_same_k_points": {"sizes_of_spin_moments_μB": {"Pu": 4.5}}, "list_of_orders": [{"order": "the ground state's order (spins opposed in all of the Pu–Pu pairs at 4.00 Å and half at 6.19 Å)", "energy_meV_per_magnetic_atom": -4.5}, {"order": "spins opposed in all of the Pu–Pu pairs at 4.00 Å and none at 6.19 Å", "energy_meV_per_magnetic_atom": -4.5}, {"order": "spins opposed in all of the Pu–Pu pairs at 4.00 Å and all at 6.19 Å", "energy_meV_per_magnetic_atom": -4.5}, {"order": "spins opposed in 3/4 of the Pu–Pu pairs at 4.00 Å and none at 6.19 Å", "energy_meV_per_magnetic_atom": -3.6}, {"order": "parallel spins", "energy_meV_per_magnetic_atom": 0}]}, "structure": {"cell": {"a": 4.003, "c": 6.185}, "sites": [["K", "1a", 0, 0, 0], ["Pu", "1d", 0.5, 0.5, 0.5], ["F", "4i", 0, 0.5, 0.2858]], "relaxed_in": "r²SCAN", "starting_structure": "a calculated one, made by putting other elements into a structure from the Materials Project or the Crystallography Open Database and relaxing it with the learned potential PET-OMat"}, "ground_state": {"method": "r²SCAN", "program": "dft", "energy_above_hull_meV_per_atom": 10}, "notes_on_the_results": {"notes": ["By their coarse meshes of k-points, the list's energies can be several meV off.", "The crystal lies 10 meV per atom above another structure of this formula, one built by analogy with a form of KCeF₄, in space group Pnma.", "Spins are opposed in all of the Pu–Pu pairs at 4.00 Å and in none at 5.66 Å.", "This is the lowest state found from nine collinear starts. The list's distances and energies, per Pu, are from rougher runs with fewer k-points, on the structure relaxed from parallel spins. With the full k-points, and relaxed only where that promised a gain, this state lies 4.5 meV per Pu below parallel spins. Relaxing this order promised next to no gain, so its structure is the one to which the parallel start relaxed. The list leaves out further states, from −2.5 up."]}}